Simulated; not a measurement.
{"formula": "Na3AgNp2Te6", "space_group": "C2/m", "property": "relaxed structure and formation energy", "method": {"name": "r²SCAN+rVV10", "program": "dft", "known_error": "On compounds of Pa to Cm in our tests, with or without rVV10, it missed over 50 measured formation enthalpies by 0.07 to 0.08 eV per atom and 147 volumes by 2.2% on average."}, "notes": ["A learned potential took the relaxation's first steps, and DFT finished it. No distortion of lower symmetry was looked for, except any that an order of spins or orbitals brings, so the crystal may be unstable against one.", "The values with spin–orbit coupling rest on a further run, with no atom moved and the spins started along c. All the others leave it out. With Pa to Cm we haven't tested the coupling's effect on the formation energy against measurement, and it can differ much between functionals and between programs.", "The hull is built from a list of measured and predicted phases of these elements, in the same method. Most of those were relaxed by a learned potential and then loosely by DFT, which in a few left the potential's cell as it was.", "In our tests the cohesive energies of 22 transition metals missed by 0.4 eV per atom on average, and a compound carries its elements' errors in proportion.", "In our tests the cohesive energies of Th to Cm missed by up to 1 eV per atom.", "A label such as Na1 counts that element's sites, in the structure's order.", "The formation energy is relative to bcc Na, fcc Ag, α-Np and trigonal Te.", "Our list of phases has no other structure of this formula, so none was compared.", "A partly filled 5f shell has several states in r²SCAN, and a calculation can end in one that is up to 0.1 eV per atom above the lowest, with another gap and another ranking of the magnetic orders.", "The moments on neptunium are the spins alone, without the orbital moment, which opposes the spin and is usually as large or larger. The real moments on neptunium, and their order, may be quite different, or they may vanish.", "Neptunium has no stable isotope, so this crystal is radioactive.", "Its gap is called direct or indirect in the zone of the magnetic cell, which is twice as large as the crystal's primitive cell and folds its bands.", "With moments on an open 5f shell, the gap in r²SCAN+rVV10 was typically one to two thirds of HSE06's in our tests, both without spin–orbit coupling, which may narrow them.", "r²SCAN+rVV10 can choose the wrong magnetic order, or give one to a crystal that really has none."], "caution": "Some of these results are doubtful; see the notes after them.", "values": {"formation_energy_eV_per_atom": -0.991, "energy_above_hull_meV_per_atom": 69, "cohesive_energy_eV_per_atom": 3.61, "band_gap_eV": 0.54, "gap_is_direct": true, "least_direct_gap_eV": 0.54, "density_g_per_cm3": 6.36, "volume_Å3_per_atom": 30.82, "magnetic_order": "antiferromagnetic", "kind_of_order_is_decided_in_this_method": true, "net_moment_μB_per_formula_unit": 0.0, "formation_energy_with_spin_orbit_eV_per_atom": -0.982, "band_gap_with_spin_orbit_eV": 0.46, "dimensions_of_bonding": 3, "is_polar": false, "nearest_neighbours_Å": {"Np–Te": 3.05, "Ag–Te": 3.1, "Na–Te": 3.18}, "neighbours": {"Na1": "6 Te (2 at 3.18 and 4 at 3.22 Å) [NaTe₆ octahedron, angles 86 to 94°]", "Na2": "6 Te (4 at 3.20 and 2 at 3.22 Å) [NaTe₆ octahedron, angles 85 to 95°]", "Ag": "6 Te at 3.10 Å [AgTe₆ octahedron]", "Np": "6 Te (4 at 3.05 and 2 at 3.06 Å) [NpTe₆ octahedron]", "Te1": "2 Np at 3.06 Å, 1 Ag at 3.10 Å and 3 Na (1 at 3.18 and 2 at 3.20 Å)", "Te2": "2 Np at 3.05 Å, 1 Ag at 3.10 Å and 3 Na (1 at 3.20 and 2 at 3.22 Å)"}, "lowest_mixture_of_other_formulas": [{"formula": "NaNpTe2", "space_group": "R-3m", "share_of_atoms": 0.444, "formation_energy_eV_per_atom": -1.338, "structure_is_from": "Alexandria"}, {"formula": "NaAgTe", "space_group": "P4/nmm", "share_of_atoms": 0.25, "formation_energy_eV_per_atom": -0.638, "structure_is_by_analogy": true}, {"formula": "NpTe3", "space_group": "Cmcm", "share_of_atoms": 0.222, "formation_energy_eV_per_atom": -0.961, "structure_is_from": "the Materials Project"}, {"formula": "Na2Te", "space_group": "Fm-3m", "share_of_atoms": 0.083, "formation_energy_eV_per_atom": -1.104, "structure_is_from": "the Materials Project"}], "energy_above_that_mixture_meV_per_atom": 69}, "structure": {"cell": {"a": 7.594, "b": 13.165, "c": 7.82, "beta": 108.91}, "sites": [["Na", "2a", 0, 0, 0], ["Na", "4g", 0, 0.3356, 0], ["Ag", "2d", 0, 0.5, 0.5], ["Np", "4h", 0, 0.1667, 0.5], ["Te", "4i", 0.2402, 0, 0.7348], ["Te", "8j", 0.247, 0.331, 0.7341]], "relaxed_in": "r²SCAN+rVV10", "before_relaxation": {"source": "a calculated one from the Alexandria database", "space_group": "C2/m", "cell": {"a": 7.631, "b": 13.2, "c": 7.915, "beta": 108.71}, "sites": [["Na", "2a", 0, 0, 0], ["Na", "4g", 0, 0.3361, 0], ["Ag", "2d", 0, 0.5, 0.5], ["Np", "4h", 0, 0.1671, 0.5], ["Te", "4i", 0.2384, 0, 0.7294], ["Te", "8j", 0.2456, 0.3311, 0.7297]]}}, "notes_on_the_results": {"notes": ["Through its 6 Te, each Na shares edges with 6 Na, 2 Ag and 4 Np, and corners with 2 Ag and 4 Np. Through its 6 Te, Ag shares edges with 6 Na and 6 Np, and corners with 6 Na. Through its 6 Te, Np shares edges with 6 Na, 3 Ag and 3 Np, and corners with 6 Na.", "Spin–orbit coupling changes the gap by at most a third, and on average narrows the direct gaps by under a third of the least one, so the bands are taken not to be inverted by it. Its band edges weren't searched for again with spin–orbit coupling, so its gap with that may be too wide."]}, "run_times": {"relaxation_and_ground_state": ["The learned potential PET-OMat, first guess at the structure, which DFT may not use (12 atoms): 7 s on 4 vCPUs (Intel Xeon).", "r²SCAN+rVV10 single point (12 atoms, 3×3×3 k-mesh, spin-polarised): 2.2 min on 4 vCPUs (Intel Xeon).", "r²SCAN+rVV10 single point, 16 runs (spin-polarised): from 43 s (12 atoms, 96 k-points, light settings) to 12 min (24 atoms, 48 k-points, light settings) on 16 vCPUs (Intel Xeon), summing to 44 min.", "r²SCAN+rVV10 relaxation, 2 runs (spin-polarised): 3.3 min (12 atoms, 96 k-points, 6 steps) and 5.6 min (24 atoms, 30 k-points, 5 steps) on 16 vCPUs (Intel Xeon).", "r²SCAN+rVV10 single point with band energies, 5 runs (24 atoms, spin-polarised): from 2.2 min (24 k-points, bands at 13 k-points) to 10 min (147 k-points, bands at 69 k-points) on 16 vCPUs (Intel Xeon), summing to 29 min.", "r²SCAN+rVV10+SOC single point with band energies (24 atoms, 24 k-points, bands at 13 k-points): 17 min on 16 vCPUs (Intel Xeon).", "Together these used 27 vCPU-hours."]}}